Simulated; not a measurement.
{"formula": "MnPuCl6", "space_group": "C2/m", "property": "Bader charges", "method": {"name": "r²SCAN+U+rVV10 (U = 1.7 eV on Mn), with Bader's analysis of the density", "program": "our DFT code", "known_error": "In our tests on over 100 crystals, our DFT code's and VASP's mean charges of an element differed by 0.01 e in the median, and by about 0.3 e at most, in perchlorates, where our DFT code's match a calculation with all the electrons."}, "notes": ["A Bader charge is not an oxidation state: in a salt it's usually smaller, and in an alloy it also counts how the atoms share the space.", "Our own script averages the atoms' charges, and gives any maximum of the density on a bond between two like atoms of a non-metal or metalloid to those atoms.", "The values leave out spin–orbit coupling.", "The remaining notes are on the crystal's structure and ground state.", "A partly filled 5f shell has several states in r²SCAN, and a calculation can end in one that is up to 0.1 eV per atom above the lowest, with another gap and another ranking of the magnetic orders.", "r²SCAN puts the filled 5f levels of plutonium too high and the empty ones too low, so the real gap may be much wider than r²SCAN's, as it was by 1.5 to 2 eV in our tests of three dioxides.", "r²SCAN+U+rVV10 can choose the wrong magnetic order, or give one to a crystal that really has none."], "caution": "The crystal's structure or ground state is in some doubt; see the notes after the results.", "values": {"mean_charges_e": {"Mn": 1.48, "Pu": 2.26, "Cl": -0.62}, "mean_basin_volumes_Å3": {"Mn": 11.1, "Pu": 18.0, "Cl": 30.2}}, "structure": {"cell": {"a": 6.386, "b": 10.85, "c": 6.368, "beta": 107.15}, "sites": [["Mn", "2a", 0, 0, 0], ["Pu", "2d", 0, 0.5, 0.5], ["Cl", "4i", 0.2493, 0, 0.7529], ["Cl", "8j", 0.2395, 0.1596, 0.2419]], "relaxed_in": "r²SCAN+U+rVV10 (U = 1.7 eV on Mn)", "starting_structure": "a calculated one from the Alexandria database"}, "ground_state": {"method": "r²SCAN+U+rVV10", "program": "our DFT code", "energy_above_hull_meV_per_atom": 35, "magnetic_order": "antiferromagnetic"}, "notes_on_the_results": {"notes": ["The remaining notes are on the crystal's structure and ground state.", "The ground state's moments on plutonium are the spins alone, without the orbital moments that spin–orbit coupling brings. The real moments on plutonium, and their order, may be quite different, or they may vanish."]}, "run_times": {"this_property": ["Our DFT code, r²SCAN+U+rVV10 single point with Bader charges (16 atoms, 96 k-points, spin-polarised): 89 s on 16 vCPUs (Intel Xeon)."]}}